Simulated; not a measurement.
{"formula": "Hg2RuF6", "space_group": "C2/m", "property": "altermagnetism and spin splitting", "method": {"name": "r²SCAN+rVV10", "program": "dft", "known_error": "Its classing of a given order agreed with a second analysis for all 137 antiferromagnets in our tests, so it is as sure as the calculated order and structure."}, "notes": ["These values belong to the calculated collinear order, which may well not be the real one, and another order would have others.", "The values leave out spin–orbit coupling.", "The remaining notes are on the crystal's structure and ground state.", "Without a U, r²SCAN+rVV10 can turn an insulating oxide or halide with moments into a metal.", "The magnetic orders were compared without spin–orbit coupling, which is strong on Ru, and can change which is lowest.", "r²SCAN+rVV10 can give a metal moments that are too large, or that the real one lacks, and can choose the wrong order."], "structure": {"cell": {"a": 5.153, "b": 9.725, "c": 5.386, "beta": 90.41}, "sites": [["Hg", "4h", 0, 0.296, 0.5], ["Ru", "2a", 0, 0, 0], ["F", "4g", 0, 0.1934, 0], ["F", "4i", 0.1939, 0, 0.299], ["F", "4i", 0.304, 0, 0.81]], "relaxed_in": "r²SCAN+rVV10", "starting_structure": "a calculated one from the Alexandria database"}, "values": {"is_altermagnet": false, "largest_spin_moment_within_a_sphere_μB": 1.46}, "ground_state": {"method": "r²SCAN+rVV10", "program": "dft", "energy_above_hull_meV_per_atom": 0, "magnetic_order": "antiferromagnetic"}, "notes_on_the_results": {"notes": ["In the calculated order, spins are opposed in all of the Ru–Ru pairs at 5.15 Å and in all at 5.39 Å. The real crystal's pattern can be another.", "It isn't an altermagnet, since a translation takes one spin's atoms to the other's, which makes the two spins' bands the same at every k-point. None of the orders that were searched is one."]}}